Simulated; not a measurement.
{"formula": "NiPt", "space_group": "Cmmm", "property": "magnetocrystalline anisotropy and orbital moments", "method": {"name": "r²SCAN with spin–orbit coupling, in the projected form, by second variation, summed by tetrahedra, without the spins' canting", "program": "dft", "known_error": "On 20 ferromagnetic metals in our tests, given their measured structures and orders, it had the measured easy direction for 16 and the anisotropy constant within a factor of two for 10, but another order can reverse its sign. r²SCAN has no unique form for spins that can tilt. On 60 random magnets with small cells, in the DFT code but with smearing, older PAW data and coarser k-meshes, the spin–orbit part in its multicollinear form, which we trust less, differed from the projected form's by a median of 21%, and had the other sign for 6."}, "notes": ["The anisotropy field is 2K/M, the magnetic hardness is √(K/μ₀M²), and the bound on the energy product is for a coercivity as large as that field.", "With so heavy an element, second variation can be a third off a self-consistent result.", "The anisotropy is for 0 K, and includes the dipolar energy. We haven't tested the orbital moments against measurements.", "An element's sites are numbered as they come in the structure.", "The remaining notes are on the crystal's structure and ground state.", "r²SCAN can give a metal moments that are too large, or that the real one lacks, and can choose the wrong order."], "caution": "The crystal's structure or ground state is in some doubt; see the notes after the results.", "structure": {"cell": {"a": 7.452, "b": 10.582, "c": 2.696}, "sites": [["Ni", "4g", 0.2367, 0, 0], ["Ni", "4j", 0, 0.116, 0.5], ["Pt", "4e", 0.25, 0.25, 0], ["Pt", "4j", 0, 0.3771, 0.5]], "relaxed_in": "r²SCAN", "starting_structure": "a calculated one from the Alexandria database"}, "values": {"anisotropy_constant_MJ_per_m3": 3.13, "anisotropy_energy_meV_per_magnetic_atom": 0.52, "easy_axis": "b", "hard_axis": "c", "direction_is_clear_of_the_k_point_error": true, "anisotropy_field_T": 15, "magnetic_hardness_parameter": 3.82, "bound_on_the_energy_product_kJ_per_m3": 54, "spin_magnetisation_T": 0.52, "orbital_moments_μB": {"spins along b": {"Ni1": 0.045, "Ni2": 0.047, "Pt1": 0.071, "Pt2": 0.059}, "spins along a": {"Ni1": 0.027, "Ni2": 0.046, "Pt1": 0.085, "Pt2": 0.066}}}, "measured": ["Measured on Ni0.5Pt0.5 (alloy, Fm-3m): saturation moment per atom 0.22 μB (average moment per atom).", "Measured on NiPt (disordered, Fm-3m): saturation moment per atom 0.25 μB (disordered, vibrating sample magnetometer)."], "ground_state": {"method": "r²SCAN", "program": "dft", "energy_above_hull_meV_per_atom": 105, "magnetic_order": "ferromagnetic"}, "notes_on_the_results": {"notes": ["Spin–orbit coupling is added to the collinear state by second variation. In r²SCAN the spin moments within atomic spheres are Ni1 0.90, Ni2 1.00, Pt1 0.33, Pt2 0.31 μB. The magnetic atoms are taken to be those of Ni1 and Ni2.", "The easiest direction is b. Spins along a cost 0.52 meV per magnetic atom more, and along c, the hardest, 1.04. The barrier between the first two is K = 3.13 MJ/m³, to within about 0.20 from the k-points and how they are summed.", "In meV per magnetic atom, the energy along a less that along b is made of +0.45 from spin–orbit coupling in second variation with smearing, +0.07 from removing the smearing and +0.00 from the dipolar fields between the atoms (without a sample's shape). Half the change in each element's spin–orbit energy is Ni +0.11, Pt +0.37. That splits what two elements cause together equally between them, and would add up to the first part if second order were exact.", "Orbital moments are means over a site's atoms, projected on orthogonalised (Löwdin) atomic orbitals, in second variation, and positive where parallel to the atom's spin.", "The dipolar part is summed over the spin density of the run without spin–orbit coupling. It leaves out each atom's field on itself, taking an atom to be all the points that lie nearest to it.", "In its projected form, r²SCAN sees the spin density only along the direction that is being tested, so a tilt of the spins away from that direction has no exchange field. Symmetry lets the spins cant when they lie along some of these directions. The projected form leaves out the energy of that canting, which can exceed the whole anisotropy, and reverse its sign.", "The finest k-mesh has 13,824 points. The directions' energies are summed on it by tetrahedra, which have no smearing but converge more slowly with the k-mesh. The density, the spin and orbital moments and the elements' shares have a Gaussian smearing of 0.1 eV. The PAW data and the cutoff, of 627 eV, are the defaults of the DFT code.", "The remaining notes are on the crystal's structure and ground state.", "The crystal lies 105 meV per atom above another structure of this formula, one from the Materials Project in space group P4/mmm."]}, "run_times": {"this_property": ["r²SCAN single point (8 atoms, 512 k-points, spin-polarised): 42 s on 8 vCPUs (Intel Xeon).", "NumPy and SciPy, dipolar sum over the spin density: 3 s on 8 vCPUs (Intel Xeon).", "r²SCAN single point with force-theorem magnetic anisotropy, continued from the converged state, 2 runs (8 atoms, 512 k-points, spin-polarised): 7.2 min (4,096-point k-mesh for the non-self-consistent bands) and 21 min (13,824-point k-mesh for the non-self-consistent bands) on 8 vCPUs (Intel Xeon).", "Together these used 3.8 vCPU-hours."]}}